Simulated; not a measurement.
{"formula": "Hg3Se2Br2", "space_group": "C2/m", "property": "a calculation that gave no result", "of": "a U for most anions' p and metals' d shells, and the gap", "method": {"name": "ACBN0, starting from the crystal as relaxed in r²SCAN+rVV10", "program": "Octopus 16.4", "in_general": "ACBN0 gives most anions' p shells and most metals' filled or filling d shells a U, from their Hartree–Fock energy, self-consistently in PBEsol without spin–orbit coupling. Its orbitals aren't orthogonalised, which can change gaps by 1 eV. A magnet starts from its ground state's order, and its orbitals' states aren't searched. On 67 crystals, four magnetic, our tests missed measured gaps by 0.5 eV on average, and by up to 2.4. Our own scripts read the gaps from them."}, "notes": ["Its times may leave out other runs that it had begun."], "structure": {"cell": {"a": 17.515, "b": 9.339, "c": 9.889, "beta": 90.53}, "sites": [["Hg", "4e", 0.25, 0.25, 0], ["Hg", "4g", 0, 0.2382, 0], ["Hg", "4i", 0.2262, 0, 0.2842], ["Hg", "4i", 0.4723, 0, 0.7263], ["Hg", "8j", 0.1231, 0.224, 0.7044], ["Se", "8j", 0.0202, 0.232, 0.2535], ["Se", "8j", 0.2334, 0.268, 0.2538], ["Br", "4i", 0.1173, 0, 0.5057], ["Br", "4i", 0.1272, 0, 0.9764], ["Br", "4i", 0.3762, 0, 0.4718], ["Br", "4i", 0.3768, 0, 0.0259]], "relaxed_in": "r²SCAN+rVV10", "starting_structure": "a measured one from the Crystallography Open Database"}, "notes_on_the_results": {"notes": ["The calculation was stopped at our limit on time or memory, which doesn't show that ACBN0 fails here."]}, "run_times": {"this_calculation": ["Octopus, PBEsol ACBN0 self-consistent DFT+U ground state, unfinished (28 atoms, 2×2×2 k-mesh, 58×58×58 real-space grid): 5.8 h on 32 vCPUs (Intel Xeon)."]}}